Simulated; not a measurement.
{"formula": "Bi3Mn2O7", "space_group": "P2_1", "property": "relaxed structure and formation energy", "method": {"name": "r²SCAN+U (U = 1.7 eV on Mn)", "program": "dft", "known_error": "On oxides and halides with a U in our tests, it missed measured formation enthalpies by 0.03 eV per atom and volumes by 1% on average. Its competing phases and elements may have used any of our builds. Put on one zero, their energies agreed within 0.13 meV per atom in nine of ten, but about one magnetic run in fifty ended in another state."}, "notes": ["A learned potential took the relaxation's first steps, and DFT finished it. No distortion of lower symmetry was looked for, except any that an order of spins or orbitals brings, so the crystal may be unstable against one.", "The values with spin–orbit coupling rest on a further run, with no atom moved and the spins started along c. All the others leave it out. In our tests on four compounds of Pb, formation energies lay 0.12 eV per atom below measured enthalpies on average without the coupling, and 0.03 below with it.", "The hull is built from a list of measured and predicted phases of these elements, in the same method. Most of those were relaxed by a learned potential and then loosely by DFT, which in a few left the potential's cell as it was.", "The energies of the metals with a U, and of O₂, F₂ and Cl₂, each have a shift that is fitted to measured formation enthalpies.", "A label such as Bi1 counts that element's sites, in the structure's order.", "The formation energy is relative to rhombohedral Bi, Mn's fitted energy and O₂'s fitted energy.", "In our tests on oxides, the gap in r²SCAN with a U missed measured ones by 0.5 eV on average, and was about as often too wide as too narrow.", "r²SCAN+U can choose the wrong magnetic order, or give one to a crystal that really has none."], "caution": "Some of these results are doubtful; see the notes after them.", "values": {"formation_energy_eV_per_atom": -1.569, "energy_above_hull_meV_per_atom": 59, "band_gap_eV": 1.47, "gap_is_direct": false, "least_direct_gap_eV": 1.72, "density_g_per_cm3": 8.05, "volume_Å3_per_atom": 14.59, "magnetic_order": "antiferromagnetic", "kind_of_order_is_decided_in_this_method": true, "net_moment_μB_per_formula_unit": 0.0, "formation_energy_with_spin_orbit_eV_per_atom": -1.461, "band_gap_with_spin_orbit_eV": 1.39, "dimensions_of_bonding": 3, "is_polar": true, "nearest_neighbours_Å": {"Mn–O": 1.92, "Bi–O": 2.1}, "neighbours": {"Bi1": "7 O at 2.17 to 3.00 Å [1 more O at 3.50 Å]", "Bi2": "5 O (3 at 2.10 to 2.25 and 2 at 2.79 to 2.83 Å) [BiO₃ trigonal pyramid; 2 more O at 3.15 to 3.24 Å]", "Bi3": "6 O (5 at 2.16 to 2.49 and 1 at 2.87 Å) [1 more O at 3.26 Å]", "Mn1": "5 O at 1.92 to 2.12 Å [MnO₅ square pyramid]", "Mn2": "6 O at 2.06 to 2.66 Å [MnO₆ octahedron, uneven bonds, angles 67 to 119°]", "O1": "3 Bi (1 at 2.16, 1 at 2.17 and 1 at 2.49 Å, the nearest two 110° apart)", "O2": "2 Mn at 1.93 and 2.09 Å (166° apart) and 2 Bi at 2.36 and 2.83 Å", "O3": "2 Mn at 1.92 and 2.66 Å and 3 Bi (1 at 2.13, 1 at 2.71 and 1 at 2.87 Å)", "O4": "2 Mn at 2.09 and 2.12 Å and 2 Bi at 2.10 and 2.79 Å", "O5": "2 Mn at 1.92 and 2.06 Å (135° apart) and 2 Bi at 2.45 Å", "O6": "1 Mn at 2.15 Å and 3 Bi (1 at 2.26, 1 at 2.27 and 1 at 2.49 Å)", "O7": "2 Mn at 1.98 and 2.40 Å and 3 Bi (1 at 2.25, 1 at 2.26 and 1 at 3.00 Å)"}, "shortest_distances_of_other_pairs_Å": {"Bi–Mn": 3.15, "Bi–Bi": 3.56, "Mn–Mn": 3.69}, "lowest_mixture_of_other_formulas": [{"formula": "Bi2O3", "space_group": "P2_1/c", "share_of_atoms": 0.602, "formation_energy_eV_per_atom": -1.373, "structure_is_from": "the Materials Project"}, {"formula": "Mn3O4", "space_group": "I4_1/amd", "share_of_atoms": 0.389, "formation_energy_eV_per_atom": -2.061}, {"formula": "Bi", "share_of_atoms": 0.009}], "energy_above_that_mixture_meV_per_atom": 59}, "structure": {"cell": {"a": 5.644, "b": 6.008, "c": 10.722, "beta": 105.64}, "sites": [["Bi", "2a", 0.0195, 0, 0.1479], ["Bi", "2a", 0.257, 0.111, 0.5364], ["Bi", "2a", 0.489, 0.0702, 0.8819], ["Mn", "2a", 0.1554, 0.4833, 0.3038], ["Mn", "2a", 0.3827, 0.5507, 0.7002], ["O", "2a", -0.1333, 0.1705, 0.9652], ["O", "2a", 0.0755, 0.7445, 0.6996], ["O", "2a", 0.0727, 0.2099, 0.6771], ["O", "2a", 0.3082, 0.4515, 0.5065], ["O", "2a", 0.3414, 0.2795, 0.2288], ["O", "2a", 0.3886, 0.4342, 0.8904], ["O", "2a", 0.4181, 0.6977, 0.2972]], "relaxed_in": "r²SCAN+U (U = 1.7 eV on Mn)", "before_relaxation": {"source": "a calculated one from the Materials Project", "space_group": "P2_1", "cell": {"a": 5.851, "b": 5.825, "c": 10.635, "beta": 104.92}, "sites": [["Bi", "2a", 0.0408, 0, 0.1302], ["Bi", "2a", 0.1502, 0.1265, 0.4996], ["Bi", "2a", 0.418, 0.0032, 0.8726], ["Mn", "2a", 0.156, 0.5273, 0.2861], ["Mn", "2a", 0.3755, 0.5326, 0.7114], ["O", "2a", 0.0691, 0.1107, 0.9335], ["O", "2a", 0.0742, 0.7763, 0.6882], ["O", "2a", 0.086, 0.2583, 0.6864], ["O", "2a", 0.2268, 0.5059, 0.5048], ["O", "2a", 0.3532, 0.2841, 0.2447], ["O", "2a", 0.3699, 0.6019, 0.9258], ["O", "2a", 0.3739, 0.7637, 0.2456]]}}, "notes_on_the_results": {"notes": ["The crystal's relaxation moved far from the starting structure.", "Through its 7 O, Bi1 shares a face with 1 Mn, edges with 3 Bi and 3 Mn, and corners with 6 Bi. Through its 5 O, Bi2 shares a face with 1 Mn, edges with 1 Bi and 2 Mn, and corners with 5 Bi (Bi–O–Bi 103 to 154°) and 3 Mn. Through its 6 O, Bi3 shares a face with 1 Mn, edges with 4 Bi and 1 Mn, and corners with 3 Bi (Bi–O–Bi 110 to 132°) and 3 Mn. Through its 5 O, Mn1 shares edges with 5 Bi, and corners with 2 Bi and 5 Mn (Mn–O–Mn 135 to 168°). Through its 6 O, Mn2 shares faces with 3 Bi, an edge with 1 Bi, and corners with 4 Bi and 5 Mn (Mn–O–Mn 135 to 168°).", "Another structure of this formula, one from the Materials Project in space group Cmc2_1, lies 33 meV per atom above the crystal.", "In rougher runs, whose k-points may differ, another magnetic order lies only 1.8 meV per Mn below the one that is given, and has a gap in r²SCAN+U that is about 0.4 eV wider.", "Occupations of the d shells' natural orbitals, out of 1 for each spin, with U = 1.7 eV on Mn: Mn1, majority 1.00, 0.99 × 2, 0.97, 0.51 and minority 0.24, 0.13, 0.09, 0.08, 0.06; Mn2, majority 1.00, 0.99 × 2, 0.98, 0.97 and minority 0.10, 0.08, 0.05, 0.04, 0.03.", "The electrons with a U may settle in several states, and this is the lowest that a search found in this cell.", "The band gap is indirect, from a point near k = (0.36, 0.14, 0.04) to the zone-boundary point k = (0.5, 0.5, −0.5). The least direct gap lies at the zone-boundary point k = (0.5, 0.5, −0.5). Here k is in the reciprocal axes of the conventional cell."]}, "run_times": {"relaxation_and_ground_state": ["The learned potential PET-OMat, first guess at the structure, which DFT may not use (24 atoms): 12 s on 4 vCPUs (AMD EPYC).", "r²SCAN+U single point, 40 runs (spin-polarised): from 11 s (24 atoms, 24 k-points, light settings) to 62 s (24 atoms, 120 k-points) on 16 vCPUs (AMD EPYC), summing to 19 min.", "r²SCAN+U search for the lowest filling of the orbitals, 2 runs (24 atoms, 12 k-points, spin-polarised, light settings): 40 s to 1.9 min each on 4 vCPUs (AMD EPYC).", "r²SCAN+U relaxation, 6 runs (24 atoms, spin-polarised): from 47 s (30 k-points, 8 steps) to 4.0 min (60 k-points, 21 steps) on 16 vCPUs, summing to 12 min.", "r²SCAN+U single point with band energies, 4 runs (24 atoms, spin-polarised): from 27 s (24 k-points, bands at 18 k-points) to 1.7 min (108 k-points, bands at 109 k-points) on 16 vCPUs (AMD EPYC), summing to 4.2 min.", "r²SCAN+U+SOC single point with band energies (24 atoms, 24 k-points, bands at 18 k-points): 60 s on 16 vCPUs (AMD EPYC).", "Together these used 9.9 vCPU-hours."]}}